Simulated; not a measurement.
{"formula": "LaBiV2O8", "space_group": "I-4m2", "property": "piezoelectric response", "method": {"name": "r²SCAN, from the Berry phases and stresses of strained cells, the Born charges and the vibrations at Γ, at 0 K", "program": "dft", "known_error": "In our tests of r²SCAN on three crystals like wurtzite, d₃₃ was 2 to 20% from the measured one, and a soft crystal's coefficients, or those whose electrons' and atoms' parts largely cancel, can be much further off."}, "notes": ["The coefficients are the independent ones of one domain, in Voigt's notation, with x along a and y in the plane of a and b. e is for a held strain, and d for a free crystal. Both change sign in the inverted crystal.", "The values leave out spin–orbit coupling.", "The remaining notes are on the crystal's structure and ground state.", "With spin–orbit coupling a gap in r²SCAN is usually too narrow, so it needn't be nearer the real one than the gap without."], "structure": {"cell": {"a": 7.389, "c": 6.494}, "sites": [["La", "2a", 0, 0, 0], ["Bi", "2c", 0, 0.5, 0.25], ["V", "2b", 0, 0, 0.5], ["V", "2d", 0, 0.5, 0.75], ["O", "8i", 0.1804, 0, 0.6656], ["O", "8i", 0.323, 0, 0.0799]], "relaxed_in": "r²SCAN", "starting_structure": "a calculated one from the Materials Project"}, "values": {"largest_longitudinal_e_C_per_m2": 1.19, "largest_longitudinal_d_pC_per_N": 12.7, "largest_shear_d_pC_per_N": 22.2, "size_of_hydrostatic_d_pC_per_N": 0.0, "largest_longitudinal_g_mV_m_per_N": 30.9, "largest_thickness_coupling_k2_percent": 1.9, "largest_shear_thickness_coupling_k2_percent": 5.9, "largest_clamped_film_e31f_C_per_m2": 1.62, "largest_harvesting_figure_GPa": 5.4, "e_C_per_m2": {"e15": 0.74, "e31": 1.62}, "d_pC_per_N": {"d15": 22.2, "d31": 10.8}, "elastic_constants_GPa": {"C11": 195, "C12": 45.5, "C13": 84.6, "C33": 289, "C44": 33.6, "C66": 7.7}}, "ground_state": {"method": "r²SCAN", "program": "dft", "energy_above_hull_meV_per_atom": 7, "magnetic_order": "none"}, "notes_on_the_results": {"notes": ["The longitudinal e is largest in size along (x, y, z) = (0.82, 0.00, 0.58), at +1.19 C/m². Of that, +0.01 comes from the electrons with the atoms held, and +1.18 from the atoms' shifts.", "A plate's most nearly longitudinal thickness vibration has a coupling k² of up to 1.9%, with the plate's normal along (x, y, z) = (0.85, 0.00, 0.53). Along it, the static permittivity with the cell held is 43.5, and the stiffness against stretching is 185 GPa. A shear thickness vibration's k² is up to 5.9%, with the normal along (x, y, z) = (0.47, 0.47, 0.75). Its motion is along (x, y, z) = (0.71, −0.71, 0.00), with an e of 1.17 C/m² in size and a stiffness at zero field of 51.8 GPa. The static permittivity along that normal is 48.0.", "In a film that its substrate holds in the plane, the transverse coefficient e₃₁,f, which is the charge on its faces for a stretch in the plane, is up to 1.62 C/m² in size, with the film's normal along c. With that normal, e₃₁,f is −1.62 C/m² for a stretch along (x, y, z) = (0.00, 1.00, 0.00), against +1.62 for one across that. Of the −1.62, −0.14 comes from the electrons with the atoms held, and −1.48 from the atoms' shifts, to which the vibration at 151 cm⁻¹ (47% O, 31% La and 22% V, by kinetic energy) gives −0.87. The harvesting figure e₃₁,f²/ε is up to 5.4 GPa, with the normal along (x, y, z) = (0.23, 0.00, 0.97), where the film's relative permittivity is 55.1.", "In size, the largest longitudinal d is 12.7 pC/N, along (x, y, z) = (0.82, 0.00, 0.58). The largest voltage coefficient g of a plate with electrodes on its faces, which is d over the free crystal's permittivity, both along its normal, is 30.9 mV m/N, along (x, y, z) = (0.85, 0.00, 0.53). The largest shear coefficient of any cut is 22.2 pC/N in size, with the field along a, and the shear in a plane that contains the field. The crystal isn't polar, so an equal pressure on all sides gives no polarisation.", "The remaining notes are on the crystal's structure and ground state.", "Without spin–orbit coupling, a wide gap in r²SCAN of an oxide of Bi is typically within about 10% of the measured edge of absorption."]}, "run_times": {"this_property": ["r²SCAN DFPT Γ-point phonons, permittivity and Born charges with their ground state (12 atoms, 45 k-points, further k-points of its own for the field's response): 19 s on 16 vCPUs (AMD EPYC).", "r²SCAN DFPT Γ-point phonons with their ground state (12 atoms, 192 k-points): 55 s on 16 vCPUs (AMD EPYC).", "r²SCAN single point with Berry-phase polarisation, 5 runs (12 atoms, 4×4×4 k-mesh): 10 to 18 s each on 4 vCPUs (AMD EPYC), summing to 67 s.", "Together these used 24 vCPU-minutes."]}}